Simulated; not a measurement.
{"formula": "BN", "space_group": "F-43m", "property": "the electronic and static permittivities, Born charges and optical vibrations at Γ", "method": {"name": "the dielectric response, starting from the crystal as relaxed in B3LYP", "program": "our DFT code", "run_in": "B3LYP", "as_run": ["Our DFT code calculated the response to a field and the vibrations at Γ by perturbation theory in B3LYP, for the relaxed crystal."], "by_quantity": ["birefringence: B3LYP, of the electrons alone, at long wavelengths; in size", "refractive index: B3LYP, of the electrons alone, at long wavelengths"], "in_general": "Perturbation theory gives the electronic permittivity and, except in most magnets, the Born charges. Where it can't take the ground state's functional, another stands in. Harmonic vibrations give the ions' part. Against measurements, r²SCAN's electronic permittivity was typically 5% off (HSE06's 2%), at worst 31% high or 66% low, and the top frequency 3%. Across 120 crystals, r²SCAN's static permittivity was typically 4% off below 20, and 21% above. Our DFT code gives the electrons' response and force constants. A repeat uses VASP. Our own scripts take slopes where runs give only forces or Berry phases, impose symmetry and sum rules, find the modes, and apply Gonze and Lee's formulas."}, "notes": ["Our DFT code calculated the response to a field and the vibrations at Γ by perturbation theory in B3LYP, for the relaxed crystal."], "values": {"electronic_permittivity": 4.34, "static_permittivity": 6.7, "refractive_index": 2.083, "birefringence": 0, "lowest_optical_vibration_at_Γ_in_cm⁻¹": 1052, "highest_vibration_at_Γ_without_the_longitudinal_shift_in_cm⁻¹": 1052, "highest_vibration_at_Γ_with_the_longitudinal_shift_in_cm⁻¹": 1309}, "structure": {"cell": {"a": 3.617}, "sites": [["B", "4a", 0, 0, 0], ["N", "4c", 0.25, 0.25, 0.25]], "relaxed_in": "B3LYP", "starting_structure": "a measured one from the Crystallography Open Database"}, "notes_on_the_results": {"notes": ["Electronic permittivity ε∞, with the ions held: 4.34. Well below the gap and above the vibrations, the mean gives a refractive index of 2.083.", "Born charges in e, as means over directions: B +1.96, N −1.96.", "Static permittivity, with the ions free and the cell held: 6.71. The ions' part comes from the vibration at 1052 cm⁻¹, whose kinetic energy is 56% B and 44% N.", "Optical vibrations at Γ, without the longitudinal shift, in cm⁻¹: 1052* (×3). Those marked * are infrared-active. With the field that a long polar wave brings, the highest frequency in any direction is 1309 cm⁻¹."]}, "run_times": {"this_calculation": ["Our DFT code, B3LYP DFPT Γ-point phonons with their ground state (2 atoms, 9×9×9 k-mesh): 7 s on 16 vCPUs (Intel Xeon).", "Our DFT code, B3LYP single point (2 atoms, 6×6×6 k-mesh): 2 s on 16 vCPUs (Intel Xeon).", "Our DFT code, B3LYP DFPT permittivity and Born charges with their ground state, 2 runs (2 atoms): 2 s (6×6×6 k-mesh) and 24 s (9×9×9 k-mesh) on 16 vCPUs (Intel Xeon).", "Together these used 9.3 vCPU-minutes."]}}